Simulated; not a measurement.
{"formula": "Rb2LiAlF6", "space_group": "R-3m", "property": "Bader charges", "method": {"name": "r²SCAN, with Bader's analysis of the density", "program": "our DFT code", "known_error": "In our tests on over 100 crystals, our DFT code's and VASP's mean charges of an element differed by 0.01 e in the median, and by about 0.3 e at most, in perchlorates, where our DFT code's match a calculation with all the electrons."}, "notes": ["A Bader charge is not an oxidation state: in a salt it's usually smaller, and in an alloy it also counts how the atoms share the space.", "Our own script averages the atoms' charges, and gives any maximum of the density on a bond between two like atoms of a non-metal or metalloid to those atoms.", "The remaining notes are on the crystal's structure and ground state.", "The gap of a halide in r²SCAN is typically 25 to 35% too narrow, by our tests."], "values": {"mean_charges_e": {"Rb": 0.91, "Li": 0.93, "Al": 2.63, "F": -0.9}, "mean_basin_volumes_Å3": {"Rb": 22.3, "Li": 3.2, "Al": 3.0, "F": 14.0}}, "structure": {"cell": {"a": 5.782, "c": 27.933}, "sites": [["Rb", "6c", 0, 0, 0.1276], ["Rb", "6c", 0, 0, 0.2823], ["Li", "6c", 0, 0, 0.4036], ["Al", "3a", 0, 0, 0], ["Al", "3b", 0, 0, 0.5], ["F", "18h", 0.1437, 0.8563, 0.4608], ["F", "18h", 0.1509, 0.8491, 0.0371]], "relaxed_in": "r²SCAN", "starting_structure": "a calculated one from the Open Quantum Materials Database"}, "ground_state": {"method": "r²SCAN", "program": "our DFT code", "energy_above_hull_meV_per_atom": 0, "magnetic_order": "none"}, "run_times": {"this_property": ["Our DFT code, r²SCAN single point with Bader charges (20 atoms, 196 k-points): 25 s on 4 vCPUs (Intel Xeon)."]}}